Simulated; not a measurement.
{"formula": "PbAl2O4", "space_group": "Ama2", "property": "dielectric response", "method": {"name": "r²SCAN perturbation theory, at 0 K", "program": "dft", "known_error": "In our tests of r²SCAN on salts of Pb or Bi, without spin–orbit coupling, the static permittivity was typically 17% from the measured one and up to 68% (12 crystals), and no electronic permittivity under 10 was compared with a measurement."}, "notes": ["r²SCAN can greatly overstate the polar distortion of a salt of Pb or Bi, and the frequencies and the static permittivity may then be well off.", "The indices and the reflectance, at normal incidence, hold well below the gap and above the vibrations, and the polarisability is by Clausius and Mossotti's relation. A single permittivity is a mean over directions, and the single index and the reflectance follow from the mean electronic permittivity. The principal indices are listed lowest first, and the birefringence is their spread.", "Tensors have x along a and y in the plane of a and b, and a Born tensor is that of the atom at its site's listed position, with a row for each direction of the field. An element's sites are numbered in the structure's order.", "The listed frequencies are harmonic, at Γ and transverse, with each degenerate set given once. Stability away from Γ wasn't calculated.", "The static permittivity is for a cell that keeps its shape, so it leaves out any part from a piezoelectric strain.", "The remaining notes are on the crystal's structure and ground state.", "The gap in r²SCAN is typically 20 to 30% too narrow, by our tests.", "With spin–orbit coupling a gap in r²SCAN is usually too narrow, so it needn't be nearer the real one than the gap without."], "values": {"static_permittivity": 15.7, "electronic_permittivity": 3.46, "ionic_permittivity": 12.2, "refractive_index": 1.86, "principal_refractive_indices": [1.837, 1.871, 1.872], "birefringence": 0.035, "reflectance_below_the_gap": 0.09, "electronic_polarisability_Å3_per_formula_unit": 10.7, "static_permittivity_tensor": [[25.9, 0, 0], [0, 11.6, 0], [0, 0, 9.4]], "electronic_permittivity_tensor": [[3.5, 0, 0], [0, 3.38, 0], [0, 0, 3.5]], "born_charges_e": [{"site": "Pb", "mean": 2.99, "tensor": [[3.37, 0, 0], [0, 2.77, -0.02], [0, 0.04, 2.83]]}, {"site": "Al", "mean": 2.65, "tensor": [[2.49, -0.07, 0.22], [-0.18, 2.67, -0.15], [-0.2, 0.22, 2.78]]}, {"site": "O1", "mean": -2.06, "tensor": [[-2.04, -0.35, 0], [-0.6, -2.21, 0], [0, 0, -1.94]]}, {"site": "O2", "mean": -2.1, "tensor": [[-2.32, 0, 0], [0, -1.88, -0.63], [0, -0.67, -2.11]]}, {"site": "O3", "mean": -2.06, "tensor": [[-1.99, 0.74, -0.04], [0.61, -2.01, 0.01], [-0.13, 0.19, -2.17]]}], "infrared_active_frequencies_cm-1": [51, 54, 79, 96, 121, 144, 151, 208, 276, 288, 295, 353, 365, 371, 392, 413, 436, 436, 471, 550, 572, 624, 640, 677, 780, 805, 811, 812, 888, 892], "permittivity_that_each_adds": [1.33, 4.18, 0.33, 2.52, 0.39, 0.29, 0.77, 0.01, 0.01, 0.12, 0.0, 0.01, 0.37, 0.0, 0.03, 0.29, 0.43, 0.08, 0.0, 0.03, 0.01, 0.25, 0.15, 0.1, 0.06, 0.16, 0.12, 0.1, 0.0, 0.08], "other_optical_frequencies_cm-1": [99, 144, 224, 294, 367, 465, 620, 801, 863], "highest_polar_longitudinal_frequency_cm-1": 950}, "measured": ["Measured on PbAl2O4 (phase not stated): refractive index 1.85 (at 589 nm, along c).", "Measured on PbAl2O4 (phase not stated): refractive index 1.91 (at 589 nm, in the basal plane)."], "structure": {"cell": {"a": 8.467, "b": 9.252, "c": 5.084}, "sites": [["Pb", "4b", 0.25, 0.0299, 0], ["Al", "8c", 0.0542, 0.1718, 0.4687], ["O", "4a", 0, 0, 0.3588], ["O", "4b", 0.25, 0.1856, 0.3501], ["O", "8c", 0.0555, 0.1911, 0.8126]], "relaxed_in": "r²SCAN", "starting_structure": "a measured one from the Crystallography Open Database"}, "ground_state": {"method": "r²SCAN", "program": "dft", "energy_above_hull_meV_per_atom": 6, "magnetic_order": "none"}, "notes_on_the_results": {"notes": ["Of the 12.2 that the ions add to the mean permittivity, 4.18 comes from the vibration at 54 cm⁻¹ (kinetic energy 48% O, 31% Al and 22% Pb), 2.52 from that at 96 cm⁻¹ (66% O, 21% Al and 13% Pb) and 1.33 from that at 51 cm⁻¹ (77% Pb and 21% O). The polar vibrations' mean frequency, weighted by what each adds and taken over inverse squares, is 72 cm⁻¹.", "The lowest optical vibration's kinetic energy is 77% Pb and 21% O, and the highest one's 81% O and 19% Al."]}, "run_times": {"this_property": ["r²SCAN DFPT Γ-point phonons, permittivity and Born charges with their ground state (14 atoms, 48 k-points, further k-points of its own for the field's response): 91 s on 4 vCPUs (Intel Xeon 6975P-C)."]}}